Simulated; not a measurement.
{"step": "Cu(acac)* → Cu* + acac*", "abbreviations": {"acac": "acetylacetonate, C5H7O2"}, "face": "θ-CuAl₂(001)", "about": "Part of a network of reactions for the thermal atomic layer deposition of CuAl2 on itself. The slab was cut from the crystal at rev-vdW-DF2's lattice (a = 6.044, c = 4.870 Å), and is 7.1 Å thick, with its lowest 55% of atoms held and Al outermost. In rev-vdW-DF2 it had the lowest surface energy of 29 endings of 9 low-index faces that aren't polar, each in its smallest cell, at chemical potentials midway between those of the film's equilibria with its two neighbouring solids. In rev-vdW-DF2's tests of this slab with Cl, CO and an adatom, a finer k-mesh than the energies' moved an energy of adsorption by up to 0.07 eV (5.8%), a wider cell (where the site was the same) by 0.02 eV (1.8%), and more held layers by 0.10 eV (8.0%), where the percentages are of those energies' mean size. The film is taken to be this form of the crystal, though it may grow in another, or be amorphous.", "method": "Plane-wave PAW DFT in our DFT code. rev-vdW-DF2 made the structures and vibrations, from starts that learned potentials proposed, and r²SCAN+rVV10, optB88-vdW and RPBE are single points on those structures. optB88-vdW is close kin to rev-vdW-DF2, so their agreement shows little, and RPBE has no dispersion, so it binds large fragments too weakly. A star marks what is adsorbed. Each fragment is alone in its cell on a clean face, where a film that grows is crowded and rough. Energies are electronic, with no zero-point energy unless they say so. The slab is Al64Cu24, with its lowest 48 atoms held, in a cell of 1.46 nm² by 25 Å, with a dipole correction. Its k-mesh is 3×3 for structures and 3×3 for energies, which are extrapolated from a Gaussian smearing of 0.2 eV. Each energy had a search for lower electronic states. rev-vdW-DF2's also tested for a magnet, and the other methods have spin only where it found one. Wavenumbers are with the slab held still, so by the reduced mass the stretch of a bond to one of its atoms is too low, by up to about half where that atom is much the lighter. Reactants and products are each at their lowest found, and apart, from runs that aren't among those timed here. Atoms count as bonded within 1.22 times the sum of their covalent radii plus 0.1 Å, and hollows of different stacking aren't told apart.", "search": "The learned potential PET-MAD began 32 scans, and refined the lowest, which it also tried at 24 other places. Another learned potential climbed from 32 copies of the lowest tops. DFT tried 4 of the lowest paths, and a lower one may exist. Moves between sites and conformers are taken to be faster than the step. One calculator jumped between all these structures, which is the likely cause of any warning on its trajectory's energy.", "known_errors": ["Against 15 barriers of small molecules on Ru, Rh, Ir and NiAl, derived from measurements (three are those of functionals that match molecular beams, one of them RPBE), the mean absolute error was 0.41 eV (46% of the mean size) in rev-vdW-DF2, 0.50 (55%) in r²SCAN+rVV10, 0.35 (39%) in optB88-vdW and 0.16 (18%) in RPBE. On average rev-vdW-DF2 put the 7 from the gas 0.56 eV (77%) too low, the 5 splittings on the surface 0.29 eV (31%) too low and the 3 recombinations 0.28 eV (22%) too high. In rev-vdW-DF2, 29 differences between them of over 0.2 eV (0.87 on average) were 58% off, and 86% had the right sign. So rev-vdW-DF2 missed our pass mark (0.2 eV and 25%, with differences under 50% off and 85% right in sign). RPBE met it. Trends between faces are barely tested. No measured case had a halogen, a precursor or a large ligand, or was on Mo or a silicide.", "In all 26 whole reactions that were checked against tabulated enthalpies (of metal halides, carbonyls and RuO₄), all four methods put the way from the gaseous precursor to the film too far uphill, by a mean 1.6 to 1.9 eV a molecule (47% to 57% of the mean size). Their spread doesn't show this error, and how it's shared among the steps is unknown.", "A random 162 steps were searched again on PET-MAD alone, about three times as hard and from another seed. In rev-vdW-DF2 its top was over 0.1 eV lower (about 14% of a typical barrier) in 24, and that much higher in 11. Only 10 of the lower ones were converged saddles that lead to the products, and those were at most 0.5 eV lower.", "As a test of the program alone, VASP made r²SCAN+rVV10 single points on the same structures for 1099 steps of smaller fragments without spin. Its barriers differed from our DFT code's by a mean 0.004 eV (0.6% of their mean size), and by at most 0.03."], "outcome": "The top is a saddle that was converged on DFT's forces, with a negative curvature along its mode. DFT relaxations from its two sides gave the structures before and after it. Those could stop at 0.05 eV/Å, so either may be a shelf and no true minimum.", "top_above_the_reactants_eV": {"rev-vdW-DF2": 0.25, "r²SCAN+rVV10": 0.32, "optB88-vdW": 0.32, "RPBE": 0.23, "range": "0.09 eV, 32% of their mean size (0.07 eV without RPBE)"}, "reaction_energy_eV": {"rev-vdW-DF2": -0.25, "r²SCAN+rVV10": -0.4, "optB88-vdW": -0.21, "RPBE": -0.21, "range": "0.19 eV, 71% of their mean size (0.19 eV without RPBE)", "signs": "agree"}, "rates": {"about": "By transition-state theory, at kT/h over the highest in free energy of the top and the two sides, with no tunnelling, diffusion or count of equivalent paths. Where two fragments meet, a constant is per site, and is to be multiplied by both coverages. The adsorbate's atoms vibrate harmonically on a rigid slab, with imaginary modes and those under 50 cm⁻¹ raised to that, which understates the entropy of what is loosely bound.", "°C": [200, 300, 400], "forward": {"rev-vdW-DF2_zero_point_change_to_the_top_eV": -0.02, "rev-vdW-DF2_prefactor_over_the_top_at_300_°C_per_s": "5.3e+12", "log10_rate_constant_per_s": {"rev-vdW-DF2": [10.2, 10.6, 11.0], "r²SCAN+rVV10": [9.5, 10.1, 10.5], "optB88-vdW": [9.5, 10.1, 10.5], "RPBE": [10.5, 10.9, 11.2], "range": [1.0, 0.8, 0.7], "range_without_RPBE": [0.7, 0.5, 0.5]}}, "backward": {"rev-vdW-DF2_zero_point_change_to_the_top_eV": -0.02, "rev-vdW-DF2_prefactor_over_the_top_at_300_°C_per_s": "4.3e+12", "log10_rate_constant_per_s": {"rev-vdW-DF2": [7.4, 8.3, 9.0], "r²SCAN+rVV10": [5.1, 6.4, 7.4], "optB88-vdW": [7.2, 8.2, 8.9], "RPBE": [8.1, 8.9, 9.5], "range": [3.0, 2.5, 2.1], "range_without_RPBE": [2.3, 1.9, 1.6]}}}, "in_rev-vdW-DF2": {"apart": {"Cu(acac)*": "Cu to 3 Al; O to 1 Al; C to 1 Al; O to 2 Al", "Cu*": "Cu to 4 Al and 2 Cu", "acac*": "C to 1 Al (×2); O to 2 Al; O to 1 Al"}, "along_the_path": {"before": {"eV_against_the_top_on_the_structures_mesh": -0.24, "parting_Cu1–O7_Å": 2.06, "bonded": "Cu to 3 Al; O to 1 Al; C to 1 Al; O to 2 Al"}, "top": {"eV_against_the_top_on_the_structures_mesh": 0.0, "parting_Cu1–O7_Å": 3.19, "bonded": "Cu to 3 Al; O to 1 Al; C to 1 Al; O to 2 Al"}, "after": {"eV_against_the_top_on_the_structures_mesh": -0.59, "parting_Cu1–O7_Å": 3.07, "bonded": "Cu to 5 Al and 2 Cu; O to 2 Al (×2); C to 1 Al"}}, "at_the_top": {"bonds_to_the_slab_Å": {"Cu1–Al(s)": [2.38, 2.39, 2.4], "O7–Al(s)": [1.79], "C10–Al(s)": [2.08], "O15–Al(s)": [1.84, 1.9]}, "own_bonds_Å": {"C2–C6": 1.5, "C6–O7": 1.35, "C6–C8": 1.35, "C8–C10": 1.48, "C10–C11": 1.52, "C10–O15": 1.53}, "bader_charge_e": -3.37, "bader_charges_e": {"Cu1": -0.9, "C2": 0.03, "C6": 0.54, "O7": -1.36, "C8": -0.07, "C10": -0.21, "C11": 0.02, "O15": -1.43}, "work_function_eV": {"clean": 4.06, "with_it": 3.97}, "largest_move_of_a_slab_atom_Å": 0.45, "wavenumbers_cm-1": "53 87 110 122 124 145 152 176 215 225 250 265 283 324 408 489 523 533 595 635 701 753 885 942 990 1009 1014 1054 1149 1185 1308 1342 1354 1409 1419 1420 1426 1605 2891 2901 2958 2964 2996 3034 3072", "structure_Å": "Cu1 0.00 0.00 1.38; C2 0.78 -2.59 3.87; H3 -0.12 -2.18 3.38; H4 0.46 -3.32 4.63; H5 1.28 -1.74 4.37; C6 1.69 -3.20 2.86; O7 2.10 -2.33 1.91; C8 2.05 -4.51 2.87; H9 1.63 -5.14 3.66; C10 2.97 -5.22 1.95; C11 3.86 -6.16 2.74; H12 4.54 -6.74 2.09; H13 4.47 -5.60 3.47; H14 3.24 -6.89 3.29; O15 3.88 -4.24 1.21; Al(s) -1.44 1.33 0.03; Al(s) -0.06 -1.96 -0.01; Al(s) 2.01 0.18 0.10; Al(s) 2.87 -2.86 0.39; Al(s) 1.94 -6.02 0.33; Al(s) 4.93 -5.01 -0.09"}}, "doubts": ["Some of these results are doubtful; see the notes after them."], "notes_on_the_results": {"doubts": ["Cu(acac)* moves distant atoms of the slab by up to 0.51 Å, so its energy may include a change of the face itself.", "Cu* moves distant atoms of the slab by up to 0.63 Å, so its energy may include a change of the face itself.", "acac* moves an atom of the slab by 0.8 Å, so it doesn't simply lie on the face as that was cut.", "On a rigid slab the saddle has no imaginary mode, so its lowest one is left out of the rates."]}, "run_times": ["a search for a fragment's poses with the learned potential PET-MAD (103 atoms): 815 s on 16 vCPUs (AMD EPYC).", "a search for a step's saddles with the learned potential PET-MAD (103 atoms): 557 s on 16 vCPUs (AMD EPYC).", "rev-vdW-DF2 search for a saddle and its ends in our DFT code, with the learned potential PET-MAD choosing the steps, 2 runs (103 atoms): 343 to 742 s each on 32 vCPUs (AMD EPYC).", "rev-vdW-DF2 relaxation of a slab in our DFT code (88 atoms): 45 s on 16 vCPUs (AMD EPYC).", "rev-vdW-DF2 single point on a slab in our DFT code, with a search for lower electronic states, 3 runs (88 to 103 atoms): 29 to 243 s each on 16 vCPUs (AMD EPYC).", "r²SCAN+rVV10 single point on a slab in our DFT code, with a search for lower electronic states, 2 runs (88 to 103 atoms): 112 to 187 s each on 16 vCPUs (AMD EPYC).", "optB88-vdW single point on a slab in our DFT code, with a search for lower electronic states, 2 runs (88 to 103 atoms): 32 to 75 s each on 16 vCPUs (AMD EPYC).", "RPBE single point on a slab in our DFT code, with a search for lower electronic states, 2 runs (88 to 103 atoms): 34 to 40 s each on 16 vCPUs (AMD EPYC).", "searches for saddles and their ends with a learned potential, and not DFT (103 atoms): 39 s on one shared H100.", "rev-vdW-DF2 force constants of an adsorbate by finite differences in our DFT code, 3 runs (103 atoms): 809 to 1,030 s each on 16 vCPUs (AMD EPYC)."]}